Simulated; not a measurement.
{"formula": "Rh3Zn2Ga", "space_group": "P-3m1", "property": "relaxed structure and formation energy", "method": {"name": "r²SCAN", "program": "dft", "known_error": "On alloys and other crystals with few anions or none in our tests, it missed measured formation enthalpies by 0.05 eV per atom and volumes by 1.5% on average. Its competing phases and elements may have used any of our builds. Put on one zero, their energies agreed within 0.13 meV per atom in nine of ten, but about one magnetic run in fifty ended in another state."}, "notes": ["A learned potential took the relaxation's first steps, and DFT finished it. No distortion of lower symmetry was looked for, except any that an order of spins or orbitals brings, so the crystal may be unstable against one.", "The hull is built from a list of measured and predicted phases of these elements, in the same method. Most of those were relaxed by a learned potential and then loosely by DFT, which in a few left the potential's cell as it was.", "In our tests the cohesive energies of 22 transition metals missed by 0.4 eV per atom on average, and a compound carries its elements' errors in proportion.", "The states at the Fermi level are averaged over about 0.1 eV.", "A label such as Rh1 counts that element's sites, in the structure's order.", "The formation energy is relative to fcc Rh, hcp Zn and α-Ga."], "caution": "Some of these results are doubtful; see the notes after them.", "values": {"formation_energy_eV_per_atom": -0.604, "energy_above_hull_meV_per_atom": 0, "cohesive_energy_eV_per_atom": 4.29, "band_gap_eV": 0.0, "states_at_fermi_level_per_eV_per_atom": 0.33, "unenhanced_sommerfeld_coefficient_mJ_per_K2_per_mol_of_atoms": 0.77, "density_g_per_cm3": 10.58, "volume_Å3_per_atom": 13.33, "magnetic_order": "none", "dimensions_of_bonding": 3, "is_polar": false, "nearest_neighbours_Å": {"Rh–Ga": 2.55, "Rh–Zn": 2.56}, "neighbours": {"Rh1": "5 Zn (1 at 2.56 and 4 at 2.61 Å), 3 Ga at 2.58 Å and 6 Rh (3 at 2.97 and 3 at 2.99 Å)", "Rh2": "4 Zn (3 at 2.59 and 1 at 2.63 Å), 4 Ga at 2.59 Å and 6 Rh (3 at 2.97 and 3 at 2.99 Å)", "Rh3": "1 Ga at 2.55 Å, 7 Zn (3 at 2.56, 1 at 2.58 and 3 at 2.60 Å) and 6 Rh (3 at 2.99 and 3 at 3.02 Å)", "Zn1": "8 Rh (2 at 2.56 and 6 at 2.59 Å) and 6 Ga at 2.99 Å", "Zn2": "8 Rh (6 at 2.60 and 2 at 2.61 Å) and 6 Zn at 2.96 Å", "Zn3": "8 Rh at 2.56 to 2.63 Å, 3 Zn at 2.96 Å and 3 Ga at 3.01 Å", "Ga": "8 Rh (1 at 2.55, 3 at 2.58 and 4 at 2.59 Å) and 6 Zn (3 at 2.99 and 3 at 3.01 Å)"}, "lowest_mixture_of_other_formulas": [{"formula": "Rh4Zn3Ga", "space_group": "P4/mmm", "share_of_atoms": 0.667, "formation_energy_eV_per_atom": -0.566, "structure_is_from": "OQMD"}, {"formula": "Rh2ZnGa", "space_group": "Fm-3m", "share_of_atoms": 0.333, "formation_energy_eV_per_atom": -0.676, "structure_is_from": "the Materials Project"}], "energy_above_that_mixture_meV_per_atom": -2}, "structure": {"cell": {"a": 4.225, "c": 10.346}, "sites": [["Rh", "2c", 0, 0, 0.2473], ["Rh", "2d", "1/3", "2/3", 0.0832], ["Rh", "2d", "1/3", "2/3", 0.5864], ["Zn", "1a", 0, 0, 0], ["Zn", "1b", 0, 0, 0.5], ["Zn", "2d", "1/3", "2/3", 0.3373], ["Ga", "2d", "1/3", "2/3", 0.8332]], "relaxed_in": "r²SCAN", "before_relaxation": {"source": "a guess, made by putting other elements into another crystal's structure, and relaxing or resizing it with learned potentials", "space_group": "P-3m1", "cell": {"a": 4.229, "c": 10.359}, "sites": [["Rh", "2c", 0, 0, 0.2469], ["Rh", "2d", "1/3", "2/3", 0.0834], ["Rh", "2d", "1/3", "2/3", 0.5871], ["Zn", "1a", 0, 0, 0], ["Zn", "1b", 0, 0, 0.5], ["Zn", "2d", "1/3", "2/3", 0.3374], ["Ga", "2d", "1/3", "2/3", 0.8336]]}}, "notes_on_the_results": {"notes": ["Another structure of this formula, one from Alexandria in space group Cmmm, lies 2 meV per atom above the crystal, which counts as a tie, and has nearly the same volume.", "The relaxed crystal is itself among the listed phases, one built by analogy with a form of Sc₂Rh₃Ga.", "No lower state came from starting with parallel spins."]}, "run_times": {"relaxation_and_ground_state": ["The learned potential PET-MAD, first guess at the structure, which DFT may not use (12 atoms): 17 s on 4 vCPUs (AMD EPYC).", "r²SCAN single point, 5 runs (12 atoms): from 10 s (243 k-points, light settings) to 21 s (243 k-points, spin-polarised, light settings) on 4 vCPUs (Intel Xeon), summing to 82 s.", "r²SCAN relaxation (12 atoms, 243 k-points, 5 steps): 9 s on 16 vCPUs (Intel Xeon).", "r²SCAN single point with band energies (12 atoms, 243 k-points, bands at 192 k-points): 13 s on 16 vCPUs (Intel Xeon).", "Together these used 12 vCPU-minutes."]}}